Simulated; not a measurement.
{"formula": "Mg2Zr", "space_group": "C2/m", "property": "orbital make-up of the electronic states", "method": {"name": "r²SCAN, with Löwdin's projections of the states", "program": "our DFT code", "known_error": "In our tests on 61 crystals, our DFT code and VASP agreed within 0.05 eV on a centre and 1 point on a share nine times in ten, but another choice of orbitals often changes a share by 10 to 60% of itself, and typically moves a centre by 0.1 eV, or by 0.3 for an early metal's d and 0.7 for a metal's p."}, "notes": ["Our DFT code projects the states on free atoms' orbitals, made orthogonal by Löwdin's method, and our own script averages over energy, so counts and shares are approximate.", "A shell's centre is the mean energy of the middle 80% of its filled states, over all its element's atoms, and its marks are the means around their 10% and 90% points. Its count includes its share of the bonds, so a formally empty shell has one too.", "Energies are from the Fermi level, and states are counted down to −17 eV. A shell may have gaps between its marks, so its centre is a mean and needn't be a level. Weight in a distant band can pull a mark far out, and the centre too.", "Densities of states are of both spins, and are converged to about 5%, except beside narrow peaks and in dips. Those at the Fermi level are averaged over about 0.1 eV, so beside a steep edge they take in its tail."], "caution": "Some of these results are doubtful; see the notes after them.", "structure": {"cell": {"a": 10.817, "b": 3.267, "c": 8.035, "beta": 108.89}, "sites": [["Mg", "4i", 0.0149, 0, 0.2855], ["Mg", "4i", 0.316, 0, 0.3844], ["Zr", "4i", 0.3504, 0, 0.9533]], "relaxed_in": "r²SCAN", "starting_structure": "a calculated one from the Alexandria database"}, "values": {"filled_shells": {"Zr 4d": {"electrons_per_atom": 3.5, "centre_eV": -1.15, "lower_mark_eV": -2.6, "upper_mark_eV": -0.2}}, "states_at_the_fermi_level_per_eV_per_atom": 0.65, "mean_states_per_eV_per_atom_in_ranges_from_the_fermi_level": {"−1.5 to 0 eV": 0.82, "−0.3 to 0 eV": 0.8, "0 to 0.3 eV": 0.52, "0 to 1.5 eV": 0.52}, "shares_at_the_fermi_level_percent": {"Zr 4d": 60, "the rest": 40}, "states_at_the_fermi_level_per_eV_per_atom_of_its_element": {"Zr 4d": 1.17}}, "ground_state": {"method": "r²SCAN", "program": "our DFT code", "energy_above_hull_meV_per_atom": 25, "magnetic_order": "none"}, "notes_on_the_results": {"notes": ["Within 1.5 eV of the Fermi level the density of states, per eV and atom and averaged over about 0.1 eV, is highest (0.99) at −0.80 eV. It stays above half of that from −2.23 to +0.18 eV, which reaches beyond those 1.5 eV. Within 1.5 eV of the Fermi level it is lowest (0.29) at +0.55 eV.", "The rest of the states lies in shells that aren't named, such as most elements' outer s, or in no orbital, as between the atoms. At the Fermi level it is so large that the named shells are a poor description. Most metals' empty p shells aren't projected on, so their neighbours' counts and shares take in part of that weight."]}, "run_times": {"this_property": ["Our DFT code, r²SCAN single point with density of states (6 atoms, 605 k-points, 3,969-point k-mesh for the density of states): 18 s on 16 vCPUs (AMD EPYC)."]}}